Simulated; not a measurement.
{"formula": "Sr2Pd2In", "space_group": "C2/c", "property": "surface energy and work function", "of": {"face": "(0 0 1)", "termination": "half a plane of In, with Sr at 0.83 Å beneath it as cut"}, "method": {"name": "r²SCAN on a slab", "program": "dft", "known_error": "In our r²SCAN tests, work functions were 0.2 eV too low on average and up to 0.7 (37 faces of 16 crystals), and five elements' mean surface energies within 21% of measurement; compounds' are untested."}, "notes": ["The surface stress is rough: in our test on one face of a metal, it went from 0.8 to 1.9 N/m with the mesh and the thickness.", "The cut leaves half of one plane on each side, and a face that ends in a whole plane can have very different values.", "The cut breaks 12.6 Sr–In (3.56 to 3.64 Å), 12.6 Sr–Pd (3.25 to 3.30 Å), 9.5 Sr–Sr (3.86 to 3.89 Å) and 6.3 Pd–In (2.75 to 2.77 Å) bonds per nm², for the two new faces together.", "The slab is bare and stoichiometric. A learned potential (PET-OMat) chose its cut and starting positions, from which r²SCAN relaxed it. A reconstruction may have been missed, and no other thickness was tried."], "caution": "The crystal's structure or ground state is in some doubt; see the notes after the results.", "values": {"surface_energy_J_per_m2": 0.86, "work_function_eV": 2.86, "tensile_surface_stress_averaged_over_directions_N_per_m": 1.0, "outer_atoms_move_out_from_slab_middle_A": {"In": -0.16}}, "structure": {"cell": {"a": 10.469, "b": 6.052, "c": 8.35, "beta": 103.7}, "sites": [["Sr", "8f", 0.1484, 0.1409, 0.1474], ["Pd", "8f", 0.1338, 0.3634, 0.503], ["In", "4e", 0, 0.6332, 0.25]], "relaxed_in": "r²SCAN", "starting_structure": "a measured one from the Crystallography Open Database", "slab": {"atoms": 40, "thickness_A": 16.2, "surface_cell": {"a": 6.05, "b": 10.47, "gamma": 90.0}}}, "ground_state": {"method": "r²SCAN", "program": "dft", "energy_above_hull_meV_per_atom": 0, "magnetic_order": "none"}, "notes_on_the_results": {"notes": ["Another cut of this face gives 0.9 J/m², as the mean of its two sides.", "Another cut of this face gives 0.86 J/m², as the mean of its two sides.", "The remaining notes are on the crystal's structure and ground state.", "Learned potentials relaxed some other structures of this formula and put them higher, and DFT didn't calculate them, so one may still be lower."]}, "run_times": {"this_property": ["The learned potential PET-OMat, first guess at the structure, which DFT may not use (10 atoms): 15 s on 4 vCPUs (AMD EPYC).", "The learned potential PET-OMat, screening and relaxations of candidate slabs, 3 runs (at most 112 atoms): from 33 s (1 face) to 2.2 min (15 faces) on 16 vCPUs (Intel Xeon), summing to 3.9 min.", "r²SCAN relaxation in a fixed cell, 5 runs (cell with vacuum): from 37 s (30 atoms, 24 k-points, 4 steps) to 1.8 min (40 atoms, 24 k-points, 4 steps) on 16 vCPUs (AMD EPYC), summing to 6.0 min.", "r²SCAN single point, 10 runs: from 20 s (10 atoms, 648 k-points) to 2.4 min (40 atoms, 54 k-points, cell with vacuum) on 16 vCPUs (AMD EPYC), summing to 12 min.", "Together these used 5.8 vCPU-hours.", "These runs were for 5 cuts of its faces together."]}}